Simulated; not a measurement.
{"formula": "CaTiIr2Si", "space_group": "I-4m2", "property": "orbital make-up of the electronic states", "method": {"name": "r²SCAN, with Löwdin's projections of the states", "program": "our DFT code", "known_error": "In our tests on 61 crystals, our DFT code and VASP agreed within 0.05 eV on a centre and 1 point on a share nine times in ten, but another choice of orbitals often changes a share by 10 to 60% of itself, and typically moves a centre by 0.1 eV, or by 0.3 for an early metal's d and 0.7 for a metal's p."}, "notes": ["Our DFT code projects the states on free atoms' orbitals, made orthogonal by Löwdin's method, and our own script averages over energy, so counts and shares are approximate.", "A shell's centre is the mean energy of the middle 80% of its filled states, over all its element's atoms, and its marks are the means around their 10% and 90% points. Its count includes its share of the bonds, so a formally empty shell has one too.", "Energies are from the Fermi level, and states are counted down to −12 eV, or −17 for Ti 3d and Si 3p. A shell may have gaps between its marks, so its centre is a mean and needn't be a level. Weight in a distant band can pull a mark far out, and the centre too.", "Densities of states are of both spins, and are converged to about 5%, except beside narrow peaks and in dips. Those at the Fermi level are averaged over about 0.1 eV, so beside a steep edge they take in its tail.", "The rest of the states lies in shells that aren't named, such as most elements' outer s, or in no orbital, as between the atoms. Most metals' empty p shells aren't projected on, so their neighbours' counts and shares take in part of that weight.", "The empty d shell of Ca is projected on for the shares, and not for the counts.", "The d shell of Ca is wide enough to take in part of the neighbours' states, so its weight at the Fermi level can be too high.", "These states are calculated without spin–orbit coupling, which would split Ir 5d."], "values": {"filled_shells": {"Ti 3d": {"electrons_per_atom": 2.8, "centre_eV": -2.74, "lower_mark_eV": -5.1, "upper_mark_eV": -0.4}, "Ir 5d": {"electrons_per_atom": 8.2, "centre_eV": -3.29, "lower_mark_eV": -4.9, "upper_mark_eV": -1.9}, "Si 3p": {"electrons_per_atom": 2.9, "centre_eV": -4.32, "lower_mark_eV": -6.0, "upper_mark_eV": -1.0}}, "states_at_the_fermi_level_per_eV_per_atom": 0.66, "mean_states_per_eV_per_atom_in_ranges_from_the_fermi_level": {"−1.5 to 0 eV": 0.46, "−0.3 to 0 eV": 0.57, "0 to 0.3 eV": 0.63, "0 to 1.5 eV": 0.59}, "shares_at_the_fermi_level_percent": {"Ti 3d": 26, "Ir 5d": 21, "Si 3p": 16, "Ca 3d": 15, "the rest": 22}, "states_at_the_fermi_level_per_eV_per_atom_of_its_element": {"Ca 3d": 0.5, "Ti 3d": 0.84, "Ir 5d": 0.35, "Si 3p": 0.52}}, "structure": {"cell": {"a": 4.01, "c": 11.163}, "sites": [["Ca", "2a", 0, 0, 0], ["Ti", "2c", 0, 0.5, 0.25], ["Ir", "4e", 0, 0, 0.3814], ["Si", "2d", 0, 0.5, 0.75]], "relaxed_in": "r²SCAN", "starting_structure": "a calculated one from the Open Quantum Materials Database"}, "ground_state": {"method": "r²SCAN", "program": "our DFT code", "energy_above_hull_meV_per_atom": 69, "magnetic_order": "none"}, "notes_on_the_results": {"notes": ["Within 1.5 eV of the Fermi level the density of states, per eV and atom and averaged over about 0.1 eV, is highest (0.93) at +0.55 eV. It stays above half of that from −0.58 to +0.88 eV. Within 1.5 eV of the Fermi level it is lowest (0.21) at −0.80 eV."]}, "run_times": {"this_property": ["Our DFT code, r²SCAN single point with density of states, 2 runs (5 atoms, 10×10×10 k-mesh, 17×17×17 k-mesh for the density of states): 45 to 59 s each on 4 vCPUs (AMD EPYC).", "Of these, the runs added for the analysis of the shells (methods run: r²SCAN) used 3.0 vCPU-minutes.", "Of these, the runs added for the analysis of the Fermi level (methods run: r²SCAN) used 3.9 vCPU-minutes.", "A calculation may also rest on runs that weren't added for it."]}}